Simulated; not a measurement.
{"formula": "TiNbSb", "space_group": "I4/mmm", "property": "Mössbauer parameters", "of": {"nucleus": "121Sb"}, "method": {"name": "r²SCAN", "program": "dft", "known_error": "In our tests its isomer shifts missed 16 measured ones by 0.5 mm/s on average, and its quadrupole couplings missed 83 measured ones of various elements, three of them Sb's, by 10% in the median."}, "notes": ["The parameters are for atoms at rest. Velocities are for the γ ray of 37.13 keV. The coupling is eQVzz, for the ground level's tabulated quadrupole moment Q of −543 mb (Stone, IAEA, INDC(NDS)-0833, 2021).", "The hyperfine field rests on the calculated magnetic order, leaves out its orbital and dipolar parts, and isn't given as a value. At Sb in Pd₂MnSb it was 15% too large (Phys. Rev. C 13, OSTI 7362589).", "The isomer shift is against InSb, from the density at the nucleus by a straight line that is fitted to the measured shifts of 16 sites. In our tests that line put InSb itself at +0.47 mm/s, and not at zero. How well it ranks similar crystals hasn't been tested.", "Spin–orbit coupling is left out, which can move the gradients at and beside Sb. In our tests it moved some heavy elements' by next to nothing, and Bi's in Bi₂Se₃ by over half.", "The gradients are those of the magnetic state, whose order, uneven filling of the orbitals or slight distortion can give a site a gradient or an asymmetry that the structure's symmetry forbids."], "caution": "The crystal's structure or ground state is in some doubt; see the notes after the results.", "structure": {"cell": {"a": 4.049, "c": 14.375}, "sites": [["Ti", "4e", 0, 0, 0.1579], ["Nb", "4c", 0, 0.5, 0], ["Sb", "4e", 0, 0, 0.3528]], "relaxed_in": "r²SCAN", "starting_structure": "a guess, made by putting other elements into a known structure and scaling its cell"}, "values": {"sites": {"Sb": {"isomer_shift_mm_per_s": 2.26, "quadrupole_coupling_mm_per_s": 1.12, "Vzz_1e21_V_per_m2": -2.56, "asymmetry": 0.13, "Vzz_axis": "along c (towards a neighbouring Ti)", "contact_hyperfine_field_T": null}}}, "ground_state": {"method": "r²SCAN", "program": "dft", "energy_above_hull_meV_per_atom": 15, "magnetic_order": "antiferromagnetic"}, "notes_on_the_results": {"notes": ["At Sb the calculation gives a contact hyperfine field of size 0.7 T.", "By Löwdin's projections, Sb's valence shell holds 1.50 s and 3.81 p electrons, of which the p orbital along the axis of Vzz holds 1.29 electrons, and the two across it 1.26 each on average. These counts move charge from anions to cations, so they compare only between sites with like neighbours, and to about 0.03 electron. In our tests an imbalance of under 0.2 electron followed the gradient poorly. In a few test crystals an s electron was worth about −19 mm/s of shift, and a p electron +1.", "The remaining notes are on the crystal's structure and ground state.", "Only some starts reach its moments, and DFT often gives such a metal moments that the real one lacks, so this one's may not be real."]}, "run_times": {"this_property": ["r²SCAN single point with electric field gradients, 2 runs (12 atoms, spin-polarised): 56 s (420 k-points) and 1.9 min (864 k-points) on 16 vCPUs (AMD EPYC).", "r²SCAN single point (12 atoms, 400 k-points, spin-polarised): 61 s on 16 vCPUs (AMD EPYC).", "Together these used 61 vCPU-minutes."]}}